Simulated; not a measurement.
{"material": "Ta on ZnS(110)", "family": "semiconductors under one contact", "design": {"semiconductor": "ZnS", "face": "(110)", "contact": "Ta"}, "name": "Ta on ZnS(110)", "semiconductor": "ZnS", "semiconductor_face": "(110)", "contact": "Ta", "contact_structure": "bcc", "contact_space_group": "Im-3m", "spin": "none, so any magnetic order is left out", "terminating_element": null, "segregated_element": null, "method": "Periodic cells of alternating semiconductor and contact, each with two interfaces and its own orientation of the contact, which takes the strain. The learned potential PET-MAD chose each cell's endings and arrangement. Our DFT code then relaxed all but the semiconductor's middle in r²SCAN (PAW, 480 eV). A barrier joins r²SCAN's Fermi level to the bulk's HSE06 band edges through the electrostatic potential in that middle, with spin–orbit coupling in the valence edge. It and the interface energy are means of the cell's two interfaces. The interface energy is against the bulk semiconductor and the strained contact, whose strain energy is the learned potential's, at the chemical potentials given, and against the pure element for any added atoms. A relaxation has settled once its forces are under 0.12 eV/Å and the next step promises under 0.03 eV, or once they are under 0.35 eV/Å and two steps have gained under 0.03 eV.", "check_against_measurements": {"summary": "The calculated electron barriers were compared with 84 published values, for cleanly laid metals and a few silicides on 16 semiconductors, and their difference between two semiconductors under one contact was 0.42 eV off (root mean square), or 0.38 eV without two partly finished cases. Diamond, SiC, GaN and ZnO were then set aside, as their barriers had been 0.6 to 1.2 eV off in separate checks of changing the contact, and on the other eleven it was 0.30 eV off, against 0.58 eV for predicting none, with barriers that were 0.16 eV too low on average, and nearly 0.4 eV on ZnS, ZnTe and CdTe. The difference between two contacts on one III–V crystal was worse than predicting none, and so was that between two nitrides or other such compounds on Si or Ge. On Ge, counting a later comparison, six of the seven contacts that were calculated under 0.35 eV measure 0.49 to 0.60. The ordered alloys, InAs, GaSb, AlSb, AlP, BP, BAs, BeTe, CdSe, the polar faces of CdS, compound contacts on any of these but Si and Ge, hole barriers, interface energies and the effect of changing the face are unchecked.", "properties": {"electron barrier": {"bar": "missed, with an error in a change of 0.42 eV, against a bar of 0.40 and 1.50 for predicting no change, once two partly finished cases are counted", "least_change_taken_as_resolved": "0.45 eV"}}, "failed": {"a barrier's change between two contacts on one III–V crystal": "an error in a change of 0.22 eV, against a bar of 0.40 and 0.17 for predicting no change", "a barrier's change between two nitrides or other such compounds on Si or Ge": "an error in a change of 0.36 eV, against a bar of 0.40 and 0.26 for predicting no change"}}, "notes": ["every interface is clean and at 0 K; the search lets the outer 3 to 4 Å of each crystal mix, which for a reactive metal can take up most or all of the contact, as that may be only 11 Å thick", "the search is short and can miss the lowest arrangement, and the barriers have no image lowering or band bending", "the k-mesh is shifted to leave out the zone's centre, so states at a band's very edge aren't sampled; a negative barrier means that the Fermi level lies in the band, and its size is rough", "VASP supplied the band edges' small steps from the k-mesh to the true extrema, and the spin–orbit shift"], "caution": "Some of these results are doubtful; see the notes after them.", "electron_barrier_eV": 0.81, "hole_barrier_eV": 2.54, "hse06_band_gap_eV": 3.36, "interface_energy_J_per_m2": 0.07, "values_are": "means over the cells", "cells_without_a_result": 0, "barrier_standard_error_eV": 0.42, "barrier_standard_error_is": "from these cells' scatter", "chemical_potentials_against_the_elements_eV": {"Zn": -0.98, "S": -0.98, "Ta": 0.0}, "cells": [{"contact_face": "(110)", "contact_strains_percent": [-0.2, -0.2], "area_angstrom2": 61.6, "formula": "S43Ta48Zn35", "electron_barrier_eV": 1.24, "hole_barrier_eV": 2.12, "interface_energy_J_per_m2": 0.07, "rough_electron_barriers_at_the_semiconductors_upper_and_lower_faces_from_the_field_in_its_middle_eV": [0.6, 1.87], "k_mesh": [4, 4, 1], "largest_force_eV_per_angstrom": 0.086, "relaxation_settled": true, "thickest_mixed_layer_angstrom": 0.0, "contact_atoms": 48, "contact_atoms_over_3.6_angstrom_from_the_semiconductors": 32, "structure_from_the_learned_potential": {"lattice_angstrom": [[3.81, 5.388, 0.0], [-7.62, 5.388, 0.0], [-0.395, 1.367, 40.145]], "species": ["Ta", "Ta", "Ta", "Ta", "Ta", "Ta", "Ta", "Ta", "Ta", "Ta", "Ta", "Ta", "Ta", "Ta", "Ta", "Ta", "S", "S", "S", "S", "S", "S", "S", "S", "Zn", "Zn", "Zn", "Zn", "Zn", "Zn", "S", "S", "S", "S", "S", "S", "Zn", "Zn", "Zn", "S", "S", "S", "Zn", "Zn", "Zn", "S", "S", "S", "Zn", "Zn", "Zn", "S", "S", "S", "Zn", "Zn", "Zn", "S", "S", "S", "Zn", "Zn", "Zn", "S", "S", "S", "Zn", "Zn", "Zn", "S", "S", "S", "Zn", "Zn", "Zn", "S", "S", "S", "Zn", "Zn", "Zn", "Zn", "Zn", "S", "Zn", "S", "S", "Zn", "Zn", "S", "S", "S", "S", "S", "Ta", "Ta", "Ta", "Ta", "Ta", "Ta", "Ta", "Ta", "Ta", "Ta", "Ta", "Ta", "Ta", "Ta", "Ta", "Ta", "Ta", "Ta", "Ta", "Ta", "Ta", "Ta", "Ta", "Ta", "Ta", "Ta", "Ta", "Ta", "Ta", "Ta", "Ta", "Ta"], "cartesian_positions_angstrom": [[0.087, 7.079, -16.849], [-5.625, 7.077, -16.804], [-3.721, 9.772, -16.786], [-0.848, 1.696, -16.802], [1.043, 4.371, -16.796], [-2.783, 7.075, -16.79], [-4.676, 4.396, -16.786], [-1.818, 4.386, -16.761], [-2.807, 2.978, -14.502], [-6.52, 5.781, -14.489], [-0.815, 5.78, -14.499], [-4.726, 8.381, -14.49], [2.019, 5.727, -14.486], [-1.832, 8.423, -14.467], [0.041, 3.07, -14.429], [-3.666, 5.697, -14.414], [-1.823, 4.383, -12.828], [-0.402, 1.328, -12.778], [-3.248, 7.449, -12.769], [1.491, 4.122, -12.765], [-5.143, 4.66, -12.753], [-5.709, 6.825, -9.666], [1.896, 6.815, -9.628], [-1.886, 6.806, -9.64], [-3.806, 5.745, -9.149], [0.005, 0.37, -9.132], [0.005, 5.724, -9.104], [-5.704, 8.068, -7.716], [-1.896, 8.073, -7.709], [-1.912, 2.683, -7.694], [-3.803, 9.428, -7.625], [-3.808, 4.046, -7.62], [0.003, 4.021, -7.599], [-1.903, 6.756, -5.736], [-5.712, 6.757, -5.739], [-1.902, 1.362, -5.729], [-3.809, 5.398, -5.706], [-7.614, 5.394, -5.71], [0.001, 5.398, -5.702], [-3.81, 4.041, -3.81], [-3.81, 9.429, -3.81], [0.0, 4.041, -3.81], [-1.905, 8.082, -3.81], [-5.715, 8.082, -3.81], [-1.905, 2.694, -3.81], [-1.905, 6.735, -1.905], [-5.715, 6.735, -1.905], [-1.905, 1.347, -1.905], [-3.81, 5.388, -1.905], [-3.81, 10.776, -1.905], [0.0, 5.388, -1.905], [-3.81, 4.041, 0.0], [-3.81, 9.429, 0.0], [0.0, 4.041, 0.0], [-1.905, 8.082, 0.0], [-5.715, 8.082, 0.0], [-1.905, 2.694, 0.0], [-1.905, 6.735, 1.905], [-5.715, 6.735, 1.905], [-1.905, 1.347, 1.905], [-3.81, 5.388, 1.905], [-7.62, 5.388, 1.905], [0.0, 5.388, 1.905], [-3.81, 4.041, 3.81], [-3.81, 9.429, 3.81], [0.0, 4.041, 3.81], [-1.905, 8.082, 3.81], [-5.715, 8.082, 3.81], [-1.905, 2.694, 3.81], [-1.895, 6.754, 5.736], [-5.703, 6.716, 5.686], [-1.926, 1.334, 5.746], [-3.788, 5.382, 5.711], [-7.621, 5.392, 5.686], [-0.021, 5.36, 5.735], [-3.812, 9.417, 7.608], [-3.769, 4.107, 7.706], [-0.026, 3.963, 7.653], [-1.844, 8.167, 7.587], [-5.72, 8.048, 7.57], [-1.954, 2.654, 7.66], [0.068, 0.264, 9.196], [-3.837, 5.761, 9.345], [-1.768, 6.746, 9.433], [-0.041, 5.195, 9.592], [-5.742, 6.898, 9.533], [1.838, 6.63, 9.568], [-1.265, 7.182, 11.665], [-2.409, 2.077, 11.695], [-0.817, 4.618, 11.962], [-5.489, 4.101, 12.062], [-3.662, 6.723, 12.133], [2.516, 4.434, 12.373], [0.6, 1.729, 12.445], [0.625, 5.738, 13.784], [-3.175, 8.476, 13.82], [-5.095, 5.754, 13.864], [-1.209, 3.077, 13.902], [-4.059, 3.039, 13.901], [-2.213, 5.74, 13.893], [3.46, 5.768, 14.155], [1.602, 3.071, 14.161], [-0.325, 4.444, 16.222], [-1.267, 7.116, 16.199], [1.562, 7.114, 16.245], [-4.095, 7.093, 16.24], [-2.2, 9.779, 16.245], [-3.17, 4.41, 16.221], [2.544, 4.413, 16.4], [0.636, 1.72, 16.407], [3.495, 5.758, 18.681], [-3.159, 8.447, 18.627], [-0.309, 8.449, 18.581], [0.631, 5.76, 18.623], [1.596, 3.064, 18.677], [-5.067, 5.751, 18.622], [-2.219, 5.759, 18.586], [-1.269, 3.071, 18.623], [2.548, 4.406, 21.011], [-4.11, 7.095, 20.99], [-1.264, 7.098, 20.968], [-0.316, 4.414, 20.985], [0.646, 1.715, 21.009], [-2.208, 9.792, 20.996], [-3.163, 4.411, 20.97], [1.591, 7.106, 20.99]]}, "structure_relaxed_in_r2scan": {"lattice_angstrom": [[3.81, 5.388, 0.0], [-7.62, 5.388, 0.0], [-0.367, 1.341, 40.071]], "species": ["Ta", "Ta", "Ta", "Ta", "Ta", "Ta", "Ta", "Ta", "Ta", "Ta", "Ta", "Ta", "Ta", "Ta", "Ta", "Ta", "S", "S", "S", "S", "S", "S", "S", "S", "Zn", "Zn", "Zn", "Zn", "Zn", "Zn", "S", "S", "S", "S", "S", "S", "Zn", "Zn", "Zn", "S", "S", "S", "Zn", "Zn", "Zn", "S", "S", "S", "Zn", "Zn", "Zn", "S", "S", "S", "Zn", "Zn", "Zn", "S", "S", "S", "Zn", "Zn", "Zn", "S", "S", "S", "Zn", "Zn", "Zn", "S", "S", "S", "Zn", "Zn", "Zn", "S", "S", "S", "Zn", "Zn", "Zn", "Zn", "Zn", "S", "Zn", "S", "S", "Zn", "Zn", "S", "S", "S", "S", "S", "Ta", "Ta", "Ta", "Ta", "Ta", "Ta", "Ta", "Ta", "Ta", "Ta", "Ta", "Ta", "Ta", "Ta", "Ta", "Ta", "Ta", "Ta", "Ta", "Ta", "Ta", "Ta", "Ta", "Ta", "Ta", "Ta", "Ta", "Ta", "Ta", "Ta", "Ta", "Ta"], "cartesian_positions_angstrom": [[0.08, 7.084, -16.853], [-5.625, 7.076, -16.904], [-3.725, 9.778, -16.822], [-0.846, 1.697, -16.825], [1.042, 4.37, -16.821], [-2.796, 7.084, -16.816], [-4.687, 4.402, -16.807], [-1.818, 4.385, -16.78], [-2.817, 2.952, -14.532], [-6.498, 5.787, -14.509], [-0.799, 5.801, -14.533], [-4.727, 8.354, -14.509], [2.022, 5.725, -14.522], [-1.829, 8.418, -14.508], [0.046, 3.061, -14.46], [-3.663, 5.698, -14.45], [-1.808, 4.377, -12.859], [-0.366, 1.284, -12.777], [-3.256, 7.476, -12.764], [1.546, 4.1, -12.769], [-5.163, 4.657, -12.757], [-5.708, 6.837, -9.65], [1.891, 6.826, -9.62], [-1.886, 6.809, -9.62], [-3.81, 5.746, -9.142], [0.004, 0.369, -9.148], [0.008, 5.724, -9.097], [-5.703, 8.076, -7.71], [-1.901, 8.082, -7.704], [-1.914, 2.69, -7.693], [-3.804, 9.438, -7.614], [-3.81, 4.05, -7.604], [0.003, 4.024, -7.584], [-1.903, 6.757, -5.723], [-5.711, 6.757, -5.726], [-1.904, 1.364, -5.718], [-3.808, 5.405, -5.703], [-7.615, 5.401, -5.708], [0.001, 5.404, -5.699], [-3.81, 4.041, -3.81], [-3.81, 9.429, -3.81], [0.0, 4.041, -3.81], [-1.905, 8.082, -3.81], [-5.715, 8.082, -3.81], [-1.905, 2.694, -3.81], [-1.905, 6.735, -1.905], [-5.715, 6.735, -1.905], [-1.905, 1.347, -1.905], [-3.81, 5.388, -1.905], [-3.81, 10.776, -1.905], [0.0, 5.388, -1.905], [-3.81, 4.041, 0.0], [-3.81, 9.429, 0.0], [0.0, 4.041, 0.0], [-1.905, 8.082, 0.0], [-5.715, 8.082, 0.0], [-1.905, 2.694, 0.0], [-1.905, 6.735, 1.905], [-5.715, 6.735, 1.905], [-1.905, 1.347, 1.905], [-3.81, 5.388, 1.905], [-7.62, 5.388, 1.905], [0.0, 5.388, 1.905], [-3.81, 4.041, 3.81], [-3.81, 9.429, 3.81], [0.0, 4.041, 3.81], [-1.905, 8.082, 3.81], [-5.715, 8.082, 3.81], [-1.905, 2.694, 3.81], [-1.893, 6.758, 5.733], [-5.707, 6.72, 5.684], [-1.923, 1.337, 5.742], [-3.789, 5.394, 5.698], [-7.622, 5.39, 5.692], [-0.018, 5.369, 5.729], [-3.809, 9.424, 7.614], [-3.772, 4.105, 7.675], [-0.026, 3.971, 7.636], [-1.847, 8.165, 7.597], [-5.714, 8.052, 7.577], [-1.952, 2.66, 7.66], [0.058, 0.252, 9.24], [-3.836, 5.765, 9.308], [-1.788, 6.771, 9.454], [-0.059, 5.231, 9.558], [-5.74, 6.89, 9.524], [1.832, 6.65, 9.57], [-1.233, 7.183, 11.704], [-2.331, 2.056, 11.726], [-0.844, 4.63, 11.977], [-5.497, 4.122, 12.101], [-3.695, 6.753, 12.179], [2.483, 4.455, 12.35], [0.555, 1.745, 12.418], [0.612, 5.741, 13.805], [-3.16, 8.464, 13.885], [-5.069, 5.729, 13.929], [-1.217, 3.085, 13.922], [-4.04, 3.026, 13.893], [-2.211, 5.742, 13.903], [3.464, 5.759, 14.152], [1.618, 3.051, 14.146], [-0.345, 4.442, 16.27], [-1.249, 7.094, 16.261], [1.546, 7.122, 16.255], [-4.076, 7.079, 16.283], [-2.191, 9.766, 16.28], [-3.16, 4.401, 16.272], [2.528, 4.415, 16.392], [0.624, 1.721, 16.402], [3.482, 5.769, 18.649], [-3.158, 8.432, 18.603], [-0.318, 8.448, 18.546], [0.608, 5.776, 18.601], [1.578, 3.061, 18.618], [-5.056, 5.742, 18.602], [-2.222, 5.762, 18.612], [-1.305, 3.09, 18.599], [2.538, 4.392, 20.949], [-4.102, 7.083, 20.927], [-1.261, 7.095, 20.94], [-0.325, 4.405, 20.922], [0.651, 1.717, 20.953], [-2.217, 9.789, 20.938], [-3.173, 4.405, 20.94], [1.601, 7.102, 20.942]]}}, {"contact_face": "(100)", "contact_strains_percent": [-0.2, -5.9], "area_angstrom2": 61.6, "formula": "S42Ta48Zn34", "electron_barrier_eV": 0.39, "hole_barrier_eV": 2.97, "interface_energy_J_per_m2": 0.07, "rough_electron_barriers_at_the_semiconductors_upper_and_lower_faces_from_the_field_in_its_middle_eV": [0.26, 0.52], "k_mesh": [4, 4, 1], "largest_force_eV_per_angstrom": 0.089, "relaxation_settled": true, "thickest_mixed_layer_angstrom": 0.0, "contact_atoms": 48, "contact_atoms_over_3.6_angstrom_from_the_semiconductors": 26, "structure_from_the_learned_potential": {"lattice_angstrom": [[3.81, 5.388, 0.0], [-7.62, 5.388, 0.0], [-4.129, -0.137, 39.248]], "species": ["Ta", "Ta", "Ta", "Ta", "Ta", "Ta", "Ta", "Ta", "Ta", "Ta", "Ta", "Ta", "S", "S", "S", "S", "S", "S", "S", "Zn", "Zn", "Zn", "Zn", "Zn", "Zn", "S", "S", "S", "S", "S", "S", "Zn", "Zn", "Zn", "S", "S", "S", "Zn", "Zn", "Zn", "S", "S", "S", "Zn", "Zn", "Zn", "S", "S", "S", "Zn", "Zn", "Zn", "S", "S", "S", "Zn", "Zn", "Zn", "S", "S", "S", "Zn", "Zn", "Zn", "S", "S", "S", "Zn", "Zn", "Zn", "S", "S", "S", "Zn", "Zn", "Zn", "Zn", "Zn", "Zn", "S", "S", "S", "Zn", "S", "S", "S", "S", "S", "Ta", "Ta", "Ta", "Ta", "Ta", "Ta", "Ta", "Ta", "Ta", "Ta", "Ta", "Ta", "Ta", "Ta", "Ta", "Ta", "Ta", "Ta", "Ta", "Ta", "Ta", "Ta", "Ta", "Ta", "Ta", "Ta", "Ta", "Ta", "Ta", "Ta", "Ta", "Ta", "Ta", "Ta", "Ta", "Ta"], "cartesian_positions_angstrom": [[-2.925, 3.512, -15.414], [-3.547, 7.991, -15.413], [-0.378, 1.711, -15.34], [1.528, 4.403, -15.336], [-5.448, 5.299, -15.294], [-1.02, 6.21, -15.295], [-1.326, 8.45, -13.728], [-3.228, 5.758, -13.727], [-3.869, 10.218, -13.671], [-0.714, 3.951, -13.673], [1.203, 6.676, -13.658], [-5.745, 7.542, -13.65], [-3.478, 7.955, -12.66], [-2.988, 3.568, -12.652], [-0.302, 1.657, -12.618], [1.45, 4.46, -12.589], [-1.884, 6.806, -9.66], [-5.709, 6.833, -9.662], [1.891, 6.816, -9.62], [-3.804, 5.761, -9.124], [0.001, 0.379, -9.114], [0.002, 5.737, -9.073], [-1.895, 8.078, -7.707], [-5.703, 8.08, -7.696], [-1.912, 2.691, -7.675], [-3.808, 4.055, -7.623], [-3.799, 9.433, -7.628], [0.001, 4.026, -7.597], [-1.902, 6.757, -5.75], [-5.712, 6.754, -5.747], [-1.902, 1.36, -5.735], [-3.808, 5.398, -5.692], [-7.614, 5.392, -5.696], [0.002, 5.398, -5.685], [-3.81, 4.041, -3.81], [-3.81, 9.429, -3.81], [0.0, 4.041, -3.81], [-1.905, 8.082, -3.81], [-5.715, 8.082, -3.81], [-1.905, 2.694, -3.81], [-1.905, 6.735, -1.905], [-5.715, 6.735, -1.905], [-1.905, 1.347, -1.905], [-3.81, 5.388, -1.905], [-3.81, 10.776, -1.905], [0.0, 5.388, -1.905], [-3.81, 4.041, 0.0], [-3.81, 9.429, 0.0], [0.0, 4.041, 0.0], [-1.905, 8.082, 0.0], [-5.715, 8.082, 0.0], [-1.905, 2.694, 0.0], [-1.905, 6.735, 1.905], [-5.715, 6.735, 1.905], [-1.905, 1.347, 1.905], [-3.81, 5.388, 1.905], [-7.62, 5.388, 1.905], [0.0, 5.388, 1.905], [-3.81, 4.041, 3.81], [-3.81, 9.429, 3.81], [0.0, 4.041, 3.81], [-1.905, 8.082, 3.81], [-5.715, 8.082, 3.81], [-1.905, 2.694, 3.81], [-1.898, 6.747, 5.73], [-5.709, 6.744, 5.738], [-1.904, 1.36, 5.777], [-3.8, 5.396, 5.679], [-7.616, 5.394, 5.69], [0.001, 5.388, 5.691], [-3.818, 9.446, 7.631], [-3.793, 4.041, 7.611], [0.016, 4.018, 7.632], [-1.9, 8.097, 7.637], [-5.693, 8.051, 7.673], [-1.907, 2.702, 7.698], [0.047, 0.312, 9.201], [-3.782, 5.745, 9.106], [-0.032, 5.693, 9.143], [-5.684, 6.815, 9.629], [-1.883, 6.85, 9.579], [1.89, 6.782, 9.723], [-2.253, 1.976, 12.154], [-7.428, 5.641, 12.599], [-4.802, 3.788, 12.575], [-5.461, 8.308, 12.612], [-2.948, 6.501, 12.612], [-0.378, 4.72, 12.627], [-5.163, 6.049, 13.624], [-3.237, 8.759, 13.617], [-0.042, 2.492, 13.686], [1.823, 5.125, 13.701], [-2.595, 4.271, 13.649], [-0.726, 6.939, 13.662], [-2.294, 2.015, 15.303], [-5.469, 8.306, 15.345], [-2.922, 6.499, 15.334], [-7.374, 5.611, 15.359], [-4.825, 3.808, 15.341], [-0.394, 4.714, 15.387], [-2.614, 4.255, 17.013], [-0.074, 2.462, 17.023], [-5.144, 6.056, 17.0], [-0.699, 6.961, 17.015], [1.837, 5.168, 17.019], [-3.239, 8.749, 17.007], [-4.827, 3.813, 18.745], [-2.291, 2.021, 18.762], [-7.365, 5.609, 18.745], [-2.921, 6.507, 18.745], [-0.388, 4.714, 18.75], [-5.461, 8.304, 18.745], [-3.236, 8.752, 20.477], [-0.698, 6.959, 20.48], [1.838, 5.166, 20.456], [-5.137, 6.058, 20.456], [-2.608, 4.267, 20.48], [-0.064, 2.47, 20.478], [-5.459, 8.309, 22.195], [-2.92, 6.503, 22.216], [-0.385, 4.724, 22.22], [-7.365, 5.614, 22.195], [-4.816, 3.819, 22.222], [-2.293, 2.019, 22.216]]}, "structure_relaxed_in_r2scan": {"lattice_angstrom": [[3.81, 5.388, 0.0], [-7.62, 5.388, 0.0], [-4.135, -0.162, 39.291]], "species": ["Ta", "Ta", "Ta", "Ta", "Ta", "Ta", "Ta", "Ta", "Ta", "Ta", "Ta", "Ta", "S", "S", "S", "S", "S", "S", "S", "Zn", "Zn", "Zn", "Zn", "Zn", "Zn", "S", "S", "S", "S", "S", "S", "Zn", "Zn", "Zn", "S", "S", "S", "Zn", "Zn", "Zn", "S", "S", "S", "Zn", "Zn", "Zn", "S", "S", "S", "Zn", "Zn", "Zn", "S", "S", "S", "Zn", "Zn", "Zn", "S", "S", "S", "Zn", "Zn", "Zn", "S", "S", "S", "Zn", "Zn", "Zn", "S", "S", "S", "Zn", "Zn", "Zn", "Zn", "Zn", "Zn", "S", "S", "S", "Zn", "S", "S", "S", "S", "S", "Ta", "Ta", "Ta", "Ta", "Ta", "Ta", "Ta", "Ta", "Ta", "Ta", "Ta", "Ta", "Ta", "Ta", "Ta", "Ta", "Ta", "Ta", "Ta", "Ta", "Ta", "Ta", "Ta", "Ta", "Ta", "Ta", "Ta", "Ta", "Ta", "Ta", "Ta", "Ta", "Ta", "Ta", "Ta", "Ta"], "cartesian_positions_angstrom": [[-2.93, 3.538, -15.42], [-3.545, 8.014, -15.426], [-0.377, 1.731, -15.369], [1.518, 4.432, -15.365], [-5.453, 5.32, -15.36], [-1.024, 6.227, -15.359], [-1.334, 8.477, -13.726], [-3.231, 5.782, -13.73], [-3.878, 10.24, -13.678], [-0.726, 3.976, -13.671], [1.183, 6.697, -13.669], [-5.751, 7.561, -13.673], [-3.492, 7.982, -12.67], [-2.988, 3.585, -12.644], [-0.318, 1.684, -12.633], [1.447, 4.475, -12.586], [-1.884, 6.8, -9.646], [-5.7, 6.813, -9.657], [1.899, 6.817, -9.602], [-3.797, 5.731, -9.129], [0.008, 0.352, -9.132], [0.008, 5.712, -9.109], [-1.896, 8.066, -7.707], [-5.702, 8.066, -7.709], [-1.907, 2.685, -7.673], [-3.807, 4.039, -7.602], [-3.799, 9.422, -7.614], [0.007, 4.02, -7.591], [-1.9, 6.752, -5.732], [-5.711, 6.753, -5.733], [-1.9, 1.357, -5.718], [-3.808, 5.401, -5.694], [-7.613, 5.393, -5.7], [0.003, 5.397, -5.693], [-3.81, 4.041, -3.81], [-3.81, 9.429, -3.81], [0.0, 4.041, -3.81], [-1.905, 8.082, -3.81], [-5.715, 8.082, -3.81], [-1.905, 2.694, -3.81], [-1.905, 6.735, -1.905], [-5.715, 6.735, -1.905], [-1.905, 1.347, -1.905], [-3.81, 5.388, -1.905], [-3.81, 10.776, -1.905], [0.0, 5.388, -1.905], [-3.81, 4.041, 0.0], [-3.81, 9.429, 0.0], [0.0, 4.041, 0.0], [-1.905, 8.082, 0.0], [-5.715, 8.082, 0.0], [-1.905, 2.694, 0.0], [-1.905, 6.735, 1.905], [-5.715, 6.735, 1.905], [-1.905, 1.347, 1.905], [-3.81, 5.388, 1.905], [-7.62, 5.388, 1.905], [0.0, 5.388, 1.905], [-3.81, 4.041, 3.81], [-3.81, 9.429, 3.81], [0.0, 4.041, 3.81], [-1.905, 8.082, 3.81], [-5.715, 8.082, 3.81], [-1.905, 2.694, 3.81], [-1.9, 6.751, 5.715], [-5.709, 6.747, 5.719], [-1.904, 1.362, 5.752], [-3.801, 5.4, 5.688], [-7.618, 5.396, 5.707], [0.0, 5.391, 5.705], [-3.814, 9.449, 7.636], [-3.796, 4.036, 7.598], [0.009, 4.023, 7.625], [-1.902, 8.093, 7.648], [-5.697, 8.063, 7.671], [-1.904, 2.688, 7.708], [0.031, 0.298, 9.261], [-3.786, 5.725, 9.126], [-0.034, 5.666, 9.199], [-5.686, 6.817, 9.598], [-1.891, 6.848, 9.572], [1.882, 6.793, 9.692], [-2.264, 2.013, 12.142], [-7.446, 5.65, 12.535], [-4.781, 3.774, 12.53], [-5.451, 8.305, 12.587], [-2.955, 6.504, 12.599], [-0.374, 4.72, 12.529], [-5.183, 6.022, 13.614], [-3.218, 8.785, 13.609], [-0.065, 2.498, 13.634], [1.806, 5.154, 13.65], [-2.578, 4.255, 13.605], [-0.697, 6.928, 13.613], [-2.293, 2.018, 15.332], [-5.469, 8.306, 15.331], [-2.926, 6.502, 15.325], [-7.392, 5.624, 15.357], [-4.811, 3.798, 15.345], [-0.392, 4.715, 15.376], [-2.602, 4.263, 17.036], [-0.071, 2.478, 17.039], [-5.153, 6.056, 17.008], [-0.711, 6.953, 17.036], [1.829, 5.158, 17.045], [-3.24, 8.752, 17.011], [-4.836, 3.811, 18.755], [-2.293, 2.023, 18.768], [-7.372, 5.611, 18.754], [-2.93, 6.513, 18.746], [-0.395, 4.713, 18.767], [-5.462, 8.301, 18.749], [-3.247, 8.757, 20.483], [-0.701, 6.949, 20.485], [1.822, 5.166, 20.465], [-5.146, 6.052, 20.468], [-2.622, 4.276, 20.485], [-0.064, 2.468, 20.483], [-5.469, 8.309, 22.213], [-2.922, 6.518, 22.233], [-0.401, 4.706, 22.222], [-7.371, 5.611, 22.21], [-4.838, 3.803, 22.225], [-2.291, 2.031, 22.23]]}}], "notes_on_the_results": {"notes": ["in cells 1 and 2 the two interfaces together are rich in the semiconductor's anions, as the search could choose among a face's endings and add atoms; a real contact with fewer to draw on could have another barrier", "the chemical potentials given are in the middle of the range that the two crystals allow; the search could add or remove atoms at those, as if from a reservoir, and the interface energy includes what that gained; had the two crystals been their only source, with pure elements left over, the same cells would give about 1.1 J/m², or less if those elements reacted in turn", "the calculated gap is 0.2 to 0.4 eV narrower than the measured one"]}, "run_times": ["structure search with the learned potential PET-MAD, 4 runs (85 to 187 atoms): 388 to 720 s each on 16 vCPUs (AMD EPYC).", "r²SCAN relaxation in our DFT code, 2 runs (124 to 126 atoms): 148 to 227 s each on 16 vCPUs (AMD EPYC).", "r²SCAN single point in our DFT code (126 atoms): 580 s on 16 vCPUs (AMD EPYC).", "r²SCAN single point in our DFT code (124 atoms): 510 s on 16 vCPUs (Intel Xeon)."]}